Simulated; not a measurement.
{"formula": "Ba3Zn3(TeO6)(PO4)2", "space_group": "P321", "property": "quasiparticle band gap", "method": {"name": "G₀W₀ from r²SCAN with the DFT code's correction for the incomplete basis and the self-energy's off-diagonal terms, without phonons or spin–orbit coupling, but for the values that name the coupling", "program": "The DFT code, with the basis correction and the off-diagonal terms from", "known_error": "In our tests on 8 compounds of Zn, G₀W₀ from r²SCAN with the basis correction and the self-energy's diagonal alone missed 4 measured band gaps by 0.3 eV on average (by 11% in the median) and by 0.6 at worst, and was too wide in 3 and too narrow in 1. It lay from 0.13 eV below to 1.20 eV above the 4 measured optical gaps, which excitons can lower, and differed from them by 18% in the median. Spin–orbit coupling was included in those tests. This record also has the off-diagonal terms, which usually narrow the gaps of Zn's oxides. With them and with spin–orbit coupling, in 3 compounds of Zn, G₀W₀ from r²SCAN missed 3 measured band gaps by 0.2 eV on average (by 9% in the median) and by 0.3 at worst, and was too wide in 2 and too narrow in 1."}, "notes": ["For the gap with spin–orbit coupling, each band edge is moved as the coupling moves it in r²SCAN.", "Excitons absorb light below this gap: by some tens of meV in a covalent semiconductor, by up to several tenths of an eV in an oxide, and by 1 to 4 eV where molecular ions or separate groups, such as NO₂⁻ or VO₄³⁻, hold them."], "values": {"band_gap_eV": 5.96, "gap_type": "indirect", "valence_top_at": "L", "conduction_bottom_at": "Γ", "least_direct_gap_eV": 6.02, "least_direct_gap_at": "Γ", "numerical_error_eV": 0.25, "quasiparticle_weight_at_valence_top": 0.78, "quasiparticle_weight_at_conduction_bottom": 0.84, "gap_between_the_same_states_in_r²SCAN_eV": 3.75, "gap_between_the_same_states_with_bare_exchange_eV": 14.0, "band_gap_with_spin_orbit_eV": 5.96, "least_direct_gap_with_spin_orbit_eV": 6.02}, "structure": {"cell": {"a": 8.486, "c": 5.294}, "sites": [["Ba", "3e", 0.438, 0, 0], ["Zn", "3f", 0.7657, 0, 0.5], ["P", "2d", "1/3", "2/3", 0.535], ["Te", "1a", 0, 0, 0], ["O", "2d", "1/3", "2/3", 0.2463], ["O", "6g", 0.0982, 0.2164, 0.207], ["O", "6g", 0.1879, 0.7069, 0.645]], "relaxed_in": "r²SCAN", "starting_structure": "a measured one from the Crystallography Open Database"}, "ground_state": {"method": "r²SCAN", "program": "dft", "energy_above_hull_meV_per_atom": 0, "band_gap_eV": 3.74, "band_gap_with_spin_orbit_eV": 3.74, "magnetic_order": "none"}, "notes_on_the_results": {"notes": ["On 18 k-points, with the screening and the empty bands cut off at 100 eV, G₀W₀'s gap is an unconverged 5.72 eV between the two states that form the edges with the basis correction, but before the bands mix. Extrapolating the mesh, from 9 and 18 points, changes that by −0.02 eV. The DFT code's own correction for the incomplete basis, taken from two further runs on that finer mesh, one without it and one with it and with the program's own choice of bands and screening cutoff, changes it by +0.34 eV. The self-energy's off-diagonal terms, which let the bands mix, are from one more run on that mesh, and change the gap by −0.09 eV. An edge lies between the mesh's points, where the correction is interpolated. The numerical error is about ±0.25 eV, mostly from the basis. The basis's share of that error isn't measured for this crystal, but is taken as 40% of the correction, and at least 0.25 eV. That of the mixing isn't estimated, and is left out.", "Where r²SCAN mixes Zn's filled 3d levels into the valence top, the off-diagonal terms can undo part of that and raise the top, though no second code has checked by how much.", "The weights Z, the gaps between the same states and any remark on the bands' order are for the states before they mix.", "The compact d levels of Zn converge very slowly with the basis in GW, so where they form a band edge, the gap rests on the DFT code's correction for that basis, and may be off by a few tenths of an eV. Its accuracy isn't established for Zn, where the error may be larger.", "Spin–orbit coupling changes r²SCAN's gap by under 0.02 eV.", "The quasiparticle equation is linearised, but for the off-diagonal terms' effect, which is the difference between its roots with and without them. The weights Z are from the runs without the basis correction.", "The DFT code gives the quasiparticle levels and their correction for the basis, and our own scripts extrapolate them in k-points and interpolate them onto a denser mesh of k-points."]}, "run_times": {"this_property": ["G₀W₀@r²SCAN quasiparticle energies with their ground state (23 atoms, 9 k-points, 838 bands, 100 eV screening cutoff): 48 s on 4 vCPUs (AMD EPYC).", "G₀W₀@r²SCAN quasiparticle energies with their ground state (23 atoms, 18 k-points, 838 bands, 100 eV screening cutoff): 34 s on 16 vCPUs (AMD EPYC).", "r²SCAN single point with band energies (23 atoms, 36 k-points, bands at 5 k-points): 18 s on 4 vCPUs (AMD EPYC).", "G₀W₀@r²SCAN quasiparticle energies without the basis correction, with their ground state (23 atoms, 18 k-points, 838 bands, 100 eV screening cutoff): 4.3 min on 4 vCPUs (Intel Xeon).", "G₀W₀@r²SCAN quasiparticle energies with the basis correction, with their ground state (23 atoms, 18 k-points, 514 bands, 100 eV screening cutoff): 4.3 min on 4 vCPUs (Intel Xeon).", "G₀W₀@r²SCAN quasiparticle energies with the basis correction and off-diagonal terms, with their ground state (23 atoms, 18 k-points, 514 bands, 100 eV screening cutoff): 3.4 min on 4 vCPUs (Intel Xeon).", "r²SCAN+SOC single point with band energies (23 atoms, 36 k-points, with a search for the band edges over many further k-points): 38 s on 16 vCPUs (AMD EPYC).", "Together these used 71 vCPU-minutes."]}}